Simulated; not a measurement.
{"formula": "Ti2TaSb", "space_group": "Ama2", "property": "magnetic ground state among collinear orders", "method": {"name": "r²SCAN", "program": "dft", "known_error": "On metals with no moment on V to Ni or in an f shell in our tests, it told rightly whether a magnet has a net moment or is an antiferromagnet in 4 of 7, gave moments to 7 of 18 that have no magnetic order, and made weak magnets' moments several times too large. Its competing phases and elements may have used any of our builds. Put on one zero, their energies agreed within 0.13 meV per atom in nine of ten, but about one magnetic run in fifty ended in another state."}, "notes": ["The moments are spins alone, and a site's is that within a sphere whose radius is about 0.4 of its atom's shortest bond.", "A label such as Ti1 counts that element's sites, in the structure's order.", "The values with spin–orbit coupling rest on a further run, with no atom moved and the spins started along c. All the others leave it out.", "r²SCAN can give a metal moments that are too large, or that the real one lacks, and can choose the wrong order."], "caution": "Some of these results are doubtful; see the notes after them.", "structure": {"cell": {"a": 5.225, "b": 7.418, "c": 7.408}, "sites": [["Ti", "4a", 0, 0, 0], ["Ti", "4b", 0.25, 0.1296, 0.389], ["Ta", "4b", 0.25, 0.3809, 0.1365], ["Sb", "4b", 0.25, 0.2575, 0.7592]], "relaxed_in": "r²SCAN", "starting_structure": "a calculated one from the Open Quantum Materials Database"}, "values": {"magnetic_order": "ferromagnetic", "kind_of_order_is_decided_in_this_method": true, "net_moment_μB_per_formula_unit": 1.66, "magnetisation_T": 0.27, "site_moments_μB": {"Ti1": 0.68, "Ti2": 0.46}, "spin_polarisation_at_fermi_level_percent": -33, "with_spin_orbit": {"sizes_of_spin_moments_μB": {"Ti": {"from": 0.46, "to": 0.66}}, "net_spin_moment_μB_per_formula_unit": 1.64}, "without_it_on_the_same_k_points": {"sizes_of_spin_moments_μB": {"Ti": {"from": 0.46, "to": 0.67}}, "net_spin_moment_μB_per_formula_unit": 1.65}, "list_of_orders": [{"order": "parallel spins", "energy_meV_per_magnetic_atom": 0}, {"order": "spins opposed in half of the Ti1–Ti1 pairs at 2.61 Å, 1/4 of the Ti1–Ti2 pairs at 3.15 Å and half of the Ti2–Ti2 pairs at 3.24 Å (0.3 μB on Ti)", "energy_meV_per_magnetic_atom": 9.9}, {"order": "spins opposed in none of the Ti1–Ti1 pairs at 2.61 Å, all of the Ti1–Ti2 pairs at 3.15 Å and none of the Ti2–Ti2 pairs at 3.24 Å (0.3 μB on Ti)", "energy_meV_per_magnetic_atom": 10.7}]}, "ground_state": {"method": "r²SCAN", "program": "dft", "energy_above_hull_meV_per_atom": 83}, "notes_on_the_results": {"notes": ["By their coarse meshes of k-points, the list's energies can be several meV off.", "The polarisation is averaged over about 0.1 eV, and is negative since it favours the minority spin.", "This is the lowest state found from ten collinear starts. The list's distances and energies, per Ti, are from rougher runs with fewer k-points, on the structure relaxed from parallel spins. With the two compared states relaxed and with the full k-points, the best other state lies 7.6 meV per Ti higher. The list leaves out further states, from +10.8 up."]}}